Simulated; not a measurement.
{"formula": "BiScTe3", "space_group": "R3m", "property": "point defect", "of": {"defect": "Mg on Sc's site"}, "method": {"name": "HSE06 supercell at one k-point, with the atoms held where r²SCAN+rVV10 left them after a search in PBEsol, and corrected for its size", "program": "VASP 6.6.1, with our DFT code for the band gap and the permittivities, and pydefect 0.10.1 for the correction", "known_error": "Only two deep acceptors' levels were checked, which were 0.06 and 0.13 eV deeper than measured."}, "notes": ["Charges from +1 to −1 were calculated, in a supercell of 50 atoms whose images lie 11.2 Å apart. There, at one mean-value k-point, away from Γ, VASP relaxed nine defect structures with PBEsol, and then, with r²SCAN+rVV10, the best at each charge that the defect held. A relaxation stops, often at its first step in the second functional, once it is predicted to gain under 4 meV more in the first or 8 meV in the second, and that gain is counted. One that runs out of steps may have up to 50 meV left. The size correction (after Kumagai and Oba) uses a static permittivity of 17 to 43 by axis.", "Only the nearest neighbours are listed, so longer bonds may be left out.", "A shallow level's depth isn't the hybrid's own, since the model takes its mass and permittivity from the study in r²SCAN.", "The remaining notes are on the crystal's structure and ground state.", "Without spin–orbit coupling, the gap in r²SCAN+rVV10 of a compound of Pb, Bi or Po can be far wider than the real one, as it is in PbTe and Bi₂Te₃.", "With spin–orbit coupling a gap in r²SCAN+rVV10 is usually too narrow, so it needn't be nearer the real one than the gap without."], "caution": "Some of these results are doubtful; see the notes after them.", "values": {"host_band_gap_eV": 1.29, "stable_charges": [0, -1], "transition_levels": [{"charges": "0/-1", "above_valence_band_eV": 0.0, "below_conduction_band_eV": 1.29, "kind": "shallow acceptor"}]}, "structure": {"cell": {"a": 4.248, "c": 30.965}, "sites": [["Bi", "3a", 0, 0, 0], ["Sc", "3a", 0, 0, 0.2038], ["Te", "3a", 0, 0, 0.3895], ["Te", "3a", 0, 0, 0.5946], ["Te", "3a", 0, 0, 0.8221]], "relaxed_in": "r²SCAN+rVV10", "starting_structure": "a calculated one, made by putting other elements into a structure from the Materials Project or the Crystallography Open Database and relaxing it with the learned potential PET-OMat"}, "ground_state": {"method": "r²SCAN+rVV10", "program": "our DFT code", "energy_above_hull_meV_per_atom": 23, "magnetic_order": "none"}, "notes_on_the_results": {"notes": ["VASP then ran HSE06 on two of the defect's structures and on the perfect cell, with the atoms held. Those are the states that were stable in r²SCAN or might become so, and the hybrid hasn't tested any other charge. The valence-band top is the perfect cell's highest level, moved by r²SCAN's step from its k-point to the true top, and the gap of 1.3 eV is HSE06's by our DFT code. Spin–orbit coupling is left out, and may narrow that gap by up to about 1 eV.", "As the Fermi level rises through the gap, the defect's charge goes from 0 to −1. (0/−1) is shallow: no deeper state of its hole was found, and a hydrogen-like model with a calculated band mass of 0.59 free-electron masses binds it by under 0.01 eV. No positive state was found to be stable in the gap.", "Counting from the valence-band top, the study from r²SCAN+rVV10's energies, in the same gap, has (0/−1) shallow, under 0.01 eV from the valence-band top by a hydrogen-like model.", "At a charge of −1, it has 6 Te at 2.85 to 3.15 Å, where Sc had 6 Te at 2.87 to 3.03 Å.", "In HSE06 some of the charge is in a band at a charge of 0, so that state is left out.", "These further numbers aren't settled. A state at a charge of 0 isn't counted, since some of the charge is in a band. If it is counted, then by HSE06's own states, at 0 and −1, (0/−1) lies 0.24 eV inside the valence band. The energy of so spread a hole depends on the cell. At its one k-point, the perfect crystal's highest filled level lies 0.41 eV below the valence-band top, and the hole gains up to 0.08 eV by exchange with itself."]}, "run_times": {"this_property": ["Our DFT code, r²SCAN single point, 2 runs (5 atoms): 5 s (64 k-points) and 17 s (338 k-points) on 4 vCPUs (Intel Xeon).", "Our DFT code, r²SCAN single point with band energies, 5 runs (5 atoms): from 4 s (121 k-points, bands at 4 k-points) to 8 s (64 k-points, bands at 49 k-points) on 4 vCPUs, summing to 30 s.", "Our DFT code, HSE06 single point with band energies (5 atoms, 100 k-points, bands at 3 k-points): 93 s on 16 vCPUs (AMD EPYC).", "Our DFT code, r²SCAN DFPT Γ-point phonons, permittivity and Born charges with their ground state (5 atoms, 169 k-points, further k-points of its own for the field's response): 38 s on 16 vCPUs (AMD EPYC).", "pydefect, finite-size charge corrections, 9 runs: 2 to 3 s each on 4 vCPUs, summing to 20 s.", "Its runs, timed or not, include those on the perfect crystal, and the semilocal search for the defect's structures."]}}